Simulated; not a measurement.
{"formula": "V3Cr2Ga3", "space_group": "Imm2", "property": "electric field gradients and quadrupole couplings", "method": {"name": "r²SCAN", "program": "dft", "known_error": "In our tests on 74 crystals, none a known magnet or with a U, 83 quadrupole couplings lay typically 10% from the measured ones, but small ones can be far off, and in four salts with nearly degenerate d orbitals Fe's Mössbauer splittings were mostly 1.6 to 3 times too large."}, "notes": ["The gradients are for atoms at rest. Vzz is the tensor's principal value of largest size. A coupling is the size of eQVzz/h, for the isotope's tabulated quadrupole moment Q (Stone, IAEA, INDC(NDS)-0833, 2021). A site's number counts its element's sites in the structure's order.", "The gradients are those of the magnetic state, whose order, uneven filling of the orbitals or slight distortion can give a site a gradient or an asymmetry that the structure's symmetry forbids. Where it makes a site's atoms differ, the largest is given. An NQR line leaves out the hyperfine field of that order, which would split it.", "The remaining notes are on the crystal's structure and ground state.", "r²SCAN puts the magnetic metals Cr, Fe and Co too low in energy beside many of their compounds, so one that has been made can seem unstable, most of all where that element is among its competing phases.", "r²SCAN can give a metal moments that are too large, or that the real one lacks, and can choose the wrong order.", "r²SCAN's large moments on V made several metals' volumes over 5% too large in our tests."], "values": {"sites": {"V1": {"Vzz_1e21_V_per_m2": 2.74, "asymmetry": 0.29, "isotope": "51V", "quadrupole_coupling_size_MHz": 3.44, "highest_NQR_line_MHz": 0.731}, "V2": {"Vzz_1e21_V_per_m2": -0.94, "asymmetry": 0.76, "isotope": "51V", "quadrupole_coupling_size_MHz": 1.18, "highest_NQR_line_MHz": 0.238}, "V3": {"Vzz_1e21_V_per_m2": 1.91, "asymmetry": 0.26, "isotope": "51V", "quadrupole_coupling_size_MHz": 2.4, "highest_NQR_line_MHz": 0.511}, "Cr1": {"Vzz_1e21_V_per_m2": -1.62, "asymmetry": 0.25, "isotope": "53Cr", "quadrupole_coupling_size_MHz": 5.86, "highest_NQR_line_MHz": 2.96}, "Cr2": {"Vzz_1e21_V_per_m2": -1.47, "asymmetry": 0.66, "isotope": "53Cr", "quadrupole_coupling_size_MHz": 5.34, "highest_NQR_line_MHz": 2.86}, "Ga1": {"Vzz_1e21_V_per_m2": -2.95, "asymmetry": 0.09, "Vzz_axis": "along b", "isotope": "69Ga", "quadrupole_coupling_size_MHz": 12.2, "highest_NQR_line_MHz": 6.11}, "Ga2": {"Vzz_1e21_V_per_m2": -3.32, "asymmetry": 0.4, "Vzz_axis": "along b", "isotope": "69Ga", "quadrupole_coupling_size_MHz": 13.7, "highest_NQR_line_MHz": 7.04}, "Ga3": {"Vzz_1e21_V_per_m2": -1.29, "asymmetry": 0.32, "Vzz_axis": "along b", "isotope": "69Ga", "quadrupole_coupling_size_MHz": 5.33, "highest_NQR_line_MHz": 2.71}}}, "structure": {"cell": {"a": 3.149, "b": 4.237, "c": 16.96}, "sites": [["V", "2a", 0, 0, 0], ["V", "2a", 0, 0, 0.2497], ["V", "2b", 0, 0.5, 0.111], ["Cr", "2b", 0, 0.5, 0.3793], ["Cr", "2b", 0, 0.5, 0.8621], ["Ga", "2a", 0, 0, 0.4831], ["Ga", "2a", 0, 0, 0.7515], ["Ga", "2b", 0, 0.5, 0.6257]], "relaxed_in": "r²SCAN", "starting_structure": "a calculated one from the Alexandria database"}, "ground_state": {"method": "r²SCAN", "program": "dft", "energy_above_hull_meV_per_atom": 84, "magnetic_order": "ferrimagnetic"}, "notes_on_the_results": {"notes": ["By Löwdin's projections, Ga1's p orbital along the axis of Vzz holds 0.93 electrons, and the two across it 0.86 each on average; Ga2's p orbital along the axis of Vzz holds 0.88 electrons, and the two across it 0.85 each on average; Ga3's p orbital along the axis of Vzz holds 0.87 electrons, and the two across it 0.84 each on average. These counts move charge from anions to cations, so they compare only between sites with like neighbours, and to about 0.03 electron. In our tests an imbalance of under 0.2 electron followed the gradient poorly.", "At V1, V2, V3, Cr1 and Cr2, a coarser mesh of k-points may change the gradient by up to a quarter, or by 0.04 × 10²¹ V/m² where it is small.", "The remaining notes are on the crystal's structure and ground state.", "The crystal's relaxation began in space group C2/m with 8 atoms in the primitive cell, and didn't keep that symmetry."]}, "run_times": {"this_property": ["r²SCAN single point with electric field gradients, 2 runs (8 atoms, spin-polarised): 1.8 min (1,600 k-points) and 4.0 min (3,840 k-points) on 16 vCPUs (AMD EPYC).", "r²SCAN single point (8 atoms, 960 k-points, spin-polarised): 93 s on 16 vCPUs (AMD EPYC).", "Together these used 2.0 vCPU-hours."]}}